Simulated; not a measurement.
{"formula": "Sn3N4", "space_group": "Fd-3m", "property": "the band gap as a Kohn–Sham gap plus an explicit derivative discontinuity", "method": {"name": "the GLLB-SC potential, starting from the crystal as relaxed in r²SCAN", "program": "GPAW 26.7.0", "run_in": "GLLB-SC", "in_general": "Kuisma and colleagues' potential (2010) models exact exchange, and jumps when an electron is added. It runs self-consistently on the ground state's structure, in any antiferromagnetic order, without spin–orbit coupling. Against measured gaps (Tran and Blaha's list, 2017), at measured cells, ours err by 0.35 eV without bias for 29 common s–p semiconductors. They average 0.8 eV too high for 19 wide-gap insulators, and 0.9 too low for four copper(I) compounds. GPAW gives the levels and the discontinuity, and our own scripts find the band edges. Any check in JDFTx uses pseudopotentials from an atomic solver of our own, since it can't read GPAW's files."}, "structure": {"origin_choice": 2, "cell": {"a": 9.037}, "sites": [["Sn", "8a", 0.125, 0.125, 0.125], ["Sn", "16d", 0.5, 0.5, 0.5], ["N", "32e", 0.259, 0.259, 0.259]], "relaxed_in": "r²SCAN", "starting_structure": "a calculated one from the Materials Project"}, "values": {"band_gap_in_GLLB-SC_in_eV": 1.44, "excess_of_the_least_direct_gap_over_the_band_gap_in_GLLB-SC_in_eV": 0.01}, "notes_on_the_results": {"notes": ["Band gap in GLLB-SC, by GPAW, on the structure that r²SCAN gave: 1.44 eV, indirect, from a point near k = (0.62, 0.62, 0.05) to Γ. The least direct gap is 1.45 eV, at Γ. Here k is in the reciprocal axes of the conventional cell.", "The Kohn–Sham levels lie 1.00 eV apart, and the derivative discontinuity raises the empty ones by 0.44 eV.", "Band gap in r²SCAN itself, by our DFT code in the ground state: 0.92 eV, direct, at Γ."]}, "run_times": {"this_calculation": ["GPAW, GLLB-SC ground state and band-edge search (14 atoms, 5×5×5 k-mesh): 4.1 min on 16 vCPUs (Intel Xeon)."]}}